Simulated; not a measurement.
{"formula": "Ba2MgIr4Si4", "space_group": "Cmcm", "property": "electric field gradients and quadrupole couplings", "method": {"name": "r²SCAN", "program": "dft", "known_error": "These runs use's own PAW data, which differ from the ground state's."}, "notes": ["The gradients are for atoms at rest. Vzz is the tensor's principal value of largest size. A coupling is the size of eQVzz/h, for the isotope's tabulated quadrupole moment Q (Stone, IAEA, INDC(NDS)-0833, 2021). A site's number counts its element's sites in the structure's order.", "Spin–orbit coupling is left out, which can move the gradients at and beside Ir. In our tests it moved some heavy elements' by next to nothing, and Bi's in Bi₂Se₃ by over half."], "caution": "Some of these results are doubtful; see the notes after them.", "values": {"sites": {"Ba": {"Vzz_1e21_V_per_m2": 12.2, "asymmetry": 0.21, "isotope": "137Ba", "quadrupole_coupling_size_MHz": 69.5, "highest_NQR_line_MHz": 35.0}, "Mg": {"Vzz_1e21_V_per_m2": -3.29, "asymmetry": 0.26, "isotope": "25Mg", "quadrupole_coupling_size_MHz": 15.8, "highest_NQR_line_MHz": 4.69}, "Ir1": {"Vzz_1e21_V_per_m2": -11.8, "asymmetry": 0.57, "Vzz_axis": "towards a neighbouring Si", "isotope": "191Ir", "quadrupole_coupling_size_MHz": 233, "highest_NQR_line_MHz": 123}, "Ir2": {"Vzz_1e21_V_per_m2": -14.7, "asymmetry": 0.08, "Vzz_axis": "towards a neighbouring Si", "isotope": "191Ir", "quadrupole_coupling_size_MHz": 291, "highest_NQR_line_MHz": 146}, "Si1": {"Vzz_1e21_V_per_m2": -5.41, "asymmetry": 0.46}, "Si2": {"Vzz_1e21_V_per_m2": -5.49, "asymmetry": 0.4}}}, "structure": {"cell": {"a": 10.83, "b": 7.104, "c": 11.341}, "sites": [["Ba", "8e", 0.2017, 0, 0], ["Mg", "4c", 0, 0.0252, 0.25], ["Ir", "8f", 0, 0.3206, 0.6274], ["Ir", "8g", 0.1314, 0.3711, 0.25], ["Si", "8f", 0, 0.3502, 0.0785], ["Si", "8g", 0.1837, 0.7057, 0.25]], "relaxed_in": "r²SCAN", "starting_structure": "a guess, made by putting other elements into another crystal's structure, and relaxing or resizing it with learned potentials"}, "ground_state": {"method": "r²SCAN", "program": "dft", "energy_above_hull_meV_per_atom": 15, "magnetic_order": "none"}, "notes_on_the_results": {"notes": ["By Löwdin's projections in the DFT code, Ir1's d orbitals hold 8.16 electrons, and dxy + dx²−y² − (dxz + dyz)/2 − dz² is +0.05, with z along the axis of Vzz; Ir2's d orbitals hold 8.16 electrons, and dxy + dx²−y² − (dxz + dyz)/2 − dz² is −0.01, with z along the axis of Vzz. These counts move charge from anions to cations, so they compare only between sites with like neighbours, and to about 0.03 electron. A positive imbalance makes Vzz more positive, but uneven p orbitals, which aren't counted, often outweigh it.", "The gradient at Ir1 and Ir2 is less sure than the known error says.", "At Ba, Mg, Si1 and Si2, a coarser mesh of k-points may change the gradient by up to a quarter, or by 0.04 × 10²¹ V/m² where it is small."]}, "run_times": {"this_property": ["r²SCAN single point with electric field gradients (22 atoms, 500 k-points): 4.6 min on 4 vCPUs (Intel Xeon).", "r²SCAN single point with electric field gradients on a coarser k-mesh as a check (22 atoms, 240 k-points): 69 s on 4 vCPUs (Intel Xeon).", "r²SCAN single point (22 atoms, 240 k-points): 19 s on 16 vCPUs (AMD EPYC).", "Together these used 28 vCPU-minutes."]}}